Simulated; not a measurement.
{"formula": "Co5NiIr6", "space_group": "Immm", "property": "electric field gradients and quadrupole couplings", "method": {"name": "r²SCAN", "program": "our DFT code", "known_error": "These runs use our DFT code's usual PAW data, as the ground state did."}, "notes": ["The gradients are for atoms at rest. Vzz is the tensor's principal value of largest size. A coupling is the size of eQVzz/h, for the isotope's tabulated quadrupole moment Q (Stone, IAEA, INDC(NDS)-0833, 2021). A site's number counts its element's sites in the structure's order.", "Spin–orbit coupling is left out, which can move the gradients at and beside Ir. In our tests it moved some heavy elements' by next to nothing, and Bi's in Bi₂Se₃ by over half.", "The gradients are those of the magnetic state, whose order, uneven filling of the orbitals or slight distortion can give a site a gradient or an asymmetry that the structure's symmetry forbids. Where it makes a site's atoms differ, the largest is given. An NQR line leaves out the hyperfine field of that order, which would split it.", "The remaining notes are on the crystal's structure and ground state.", "r²SCAN puts the magnetic metals Cr, Fe and Co too low in energy beside many of their compounds, so one that has been made can seem unstable, most of all where that element is among its competing phases.", "r²SCAN can give a metal moments that are too large, or that the real one lacks, and can choose the wrong order."], "caution": "Some of these results are doubtful; see the notes after them.", "values": {"sites": {"Co1": {"Vzz_1e21_V_per_m2": 1.82, "asymmetry": 0.12, "isotope": "59Co", "quadrupole_coupling_size_MHz": 18.5, "highest_NQR_line_MHz": 3.95}, "Co2": {"Vzz_1e21_V_per_m2": 2.02, "asymmetry": 0.1, "isotope": "59Co", "quadrupole_coupling_size_MHz": 20.5, "highest_NQR_line_MHz": 4.39}, "Co3": {"Vzz_1e21_V_per_m2": -2.53, "asymmetry": 0.07, "isotope": "59Co", "quadrupole_coupling_size_MHz": 25.7, "highest_NQR_line_MHz": 5.5}, "Ni": {"Vzz_1e21_V_per_m2": 0.37, "asymmetry": 0.65, "isotope": "61Ni", "quadrupole_coupling_size_MHz": 1.47, "highest_NQR_line_MHz": 0.784}, "Ir1": {"Vzz_1e21_V_per_m2": 11.2, "asymmetry": 0.09, "Vzz_axis": "along b", "isotope": "191Ir", "quadrupole_coupling_size_MHz": 221, "highest_NQR_line_MHz": 111}, "Ir2": {"Vzz_1e21_V_per_m2": 10.6, "asymmetry": 0.07, "Vzz_axis": "along b", "isotope": "191Ir", "quadrupole_coupling_size_MHz": 209, "highest_NQR_line_MHz": 105}}}, "structure": {"cell": {"a": 3.786, "b": 7.048, "c": 11.366}, "sites": [["Co", "2a", 0, 0, 0], ["Co", "4i", 0, 0, 0.3302], ["Co", "4j", 0.5, 0, 0.1669], ["Ni", "2d", 0.5, 0, 0.5], ["Ir", "4h", 0, 0.2487, 0.5], ["Ir", "8l", 0, 0.2507, 0.1661]], "relaxed_in": "r²SCAN", "starting_structure": "a calculated one from the Alexandria database"}, "ground_state": {"method": "r²SCAN", "program": "our DFT code", "energy_above_hull_meV_per_atom": 67, "magnetic_order": "antiferromagnetic"}, "notes_on_the_results": {"notes": ["By Löwdin's projections in our DFT code, Ir1's d orbitals hold 8.02 electrons, and dxy + dx²−y² − (dxz + dyz)/2 − dz² is −0.10, with z along the axis of Vzz; Ir2's d orbitals hold 8.02 electrons, and dxy + dx²−y² − (dxz + dyz)/2 − dz² is −0.10, with z along the axis of Vzz. These counts move charge from anions to cations, so they compare only between sites with like neighbours, and to about 0.03 electron. A positive imbalance makes Vzz more positive, but uneven p orbitals, which aren't counted, often outweigh it.", "The gradient at Ir1 and Ir2 is less sure than the known error says.", "The gradient at Ni is less sure than the known error says. In our repeats of gradients over 0.3 × 10²¹ V/m² that passed our other checks, our DFT code's and VASP's sizes differed by over a quarter at 17 of 48 sites of Ni, against 4% of the sites of most other elements.", "At Co1, Co2, Co3 and Ni, a coarser mesh of k-points may change the gradient by up to a quarter, or by 0.04 × 10²¹ V/m² where it is small."]}, "run_times": {"this_property": ["Our DFT code, r²SCAN single point with electric field gradients (24 atoms, 576 k-points, spin-polarised): 4.2 min on 16 vCPUs (Intel Xeon).", "Our DFT code, r²SCAN single point with electric field gradients on a coarser k-mesh as a check (24 atoms, 270 k-points, spin-polarised): 2.6 min on 16 vCPUs (Intel Xeon).", "Our DFT code, r²SCAN single point (24 atoms, 270 k-points, spin-polarised): 92 s on 16 vCPUs (AMD EPYC).", "Together these used 2.2 vCPU-hours."]}}